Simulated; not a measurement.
{"formula": "Ag5Al2F12", "space_group": "C2/m", "property": "altermagnetism and spin splitting", "method": {"name": "r²SCAN", "program": "dft", "known_error": "Its classing of a given order agreed with a second analysis for all 137 antiferromagnets in our tests, so it is as sure as the calculated order and structure."}, "notes": ["The remaining notes are on the crystal's structure and ground state.", "r²SCAN can choose the wrong magnetic order, or give one to a crystal that really has none."], "caution": "The crystal's structure or ground state is in some doubt; see the notes after the results.", "values": {"is_altermagnet": false, "largest_spin_moment_within_a_sphere_μB": 0.46}, "structure": {"cell": {"a": 12.881, "b": 5.748, "c": 7.482, "beta": 108.1}, "sites": [["Ag", "2a", 0, 0, 0], ["Ag", "4i", 0.2907, 0, 0.1135], ["Ag", "4i", 0.2994, 0, 0.6808], ["Al", "4h", 0, 0.2493, 0.5], ["F", "4i", 0.0054, 0, 0.66], ["F", "4i", 0.495, 0, 0.3368], ["F", "8j", 0.132, 0.2405, 0.0616], ["F", "8j", 0.1426, 0.2568, 0.5642]], "relaxed_in": "r²SCAN", "starting_structure": "a calculated one from the Alexandria database"}, "ground_state": {"method": "r²SCAN", "program": "dft", "energy_above_hull_meV_per_atom": 66, "magnetic_order": "antiferromagnetic"}, "notes_on_the_results": {"notes": ["In the calculated order, spins are opposed in all of the Ag1–Ag1 pairs at 5.75 Å and in half at 7.05 Å. An element's sites are numbered as they come in the structure. The real crystal's pattern can be another.", "It isn't an altermagnet, since a translation takes one spin's atoms to the other's, which makes the two spins' bands the same at every k-point. None of the orders that were searched is one.", "The remaining notes are on the crystal's structure and ground state.", "Without a U, the gap in r²SCAN of a compound with moments on an open d shell can be several times too narrow."]}}